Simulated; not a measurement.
{"formula": "CeO2", "space_group": "Fm-3m", "property": "point defect", "of": {"defect": "Ta on Ce's site"}, "method": {"name": "HSE06 supercell at one k-point, with the atoms relaxed from where r²SCAN left them after a search in PBEsol, and corrected for its size, with r²SCAN's changes of energy in a larger supercell of 117 atoms", "program": "VASP 6.6.1, with our DFT code for the band gap and the permittivities, and pydefect 0.10.1 for the correction", "known_error": "Twenty donors' levels were 0.13 eV from measured ones on average, but the eight deeper than 0.1 eV were 0.3 off and the worst 1.2; those tests had no larger supercell and no relaxation in the hybrid."}, "notes": ["Charges from +2 to −1 were calculated, in a supercell of 60 atoms whose images lie 10.2 Å apart. There, at one mean-value k-point, away from Γ, VASP relaxed nine defect structures with PBEsol, and then, with r²SCAN, the best at each charge that the defect held. A relaxation stops, often at its first step in the second functional, once it is predicted to gain under 4 meV more in the first or 8 meV in the second, and that gain is counted. One that runs out of steps may have up to 50 meV left. The size correction (after Kumagai and Oba) uses a static permittivity of 29.", "The remaining notes are on the crystal's structure and ground state.", "The gap in r²SCAN is typically 20 to 30% too narrow, by our tests."], "caution": "Some of these results are doubtful; see the notes after them.", "structure": {"cell": {"a": 5.438}, "sites": [["Ce", "4a", 0, 0, 0], ["O", "8c", 0.25, 0.25, 0.25]], "relaxed_in": "r²SCAN", "starting_structure": "a measured one from the Crystallography Open Database"}, "values": {"host_band_gap_eV": 3.51, "stable_charges": null, "transition_levels": [{"charges": "+1/0", "above_valence_band_eV": null, "below_conduction_band_eV": null}]}, "ground_state": {"method": "r²SCAN", "program": "our DFT code", "energy_above_hull_meV_per_atom": 0, "magnetic_order": "none"}, "notes_on_the_results": {"notes": ["VASP then relaxed the perfect cell and three of the defect's structures in HSE06, on the same lattice. The perfect cell's atoms hardly moved. The valence-band top is the perfect cell's highest level, moved by r²SCAN's step from its k-point to the true top, and the gap of 3.5 eV is HSE06's by our DFT code.", "The study in r²SCAN has these doubts. At a charge of +2 the last hole lies on the host, is repelled by the defect, and is bound by less than the valence-band top moves from r²SCAN to HSE06, so that charge isn't counted. An electron traps itself beside it by 0.39 eV, and in the perfect crystal by 0.26 eV, so the defect hardly binds it, and the energy and levels at a charge of 0 aren't counted. Whether a charge more positive than +1 is stable isn't known, since that turns on an energy that this method can't give. The hybrid started only from its structures, so a level beside a charge of 0 isn't settled here either.", "A charge of +2 isn't counted, since in r²SCAN the last carrier at +2 lies on the host, and is repelled by the defect.", "With r²SCAN, VASP also relaxed the states that are stable or nearly so in a larger supercell, of 117 atoms whose images lie 12.8 Å apart, and corrected them likewise. That changed their energies by +0.09 eV at +2, +0.05 eV at +1 and +0.06 eV at 0. HSE06 wasn't run in that cell, and its energies at those charges are given the same changes.", "As the Fermi level rises through the gap, the defect's charge seems to go from +2 to +1, then 0. (+2/+1) isn't settled, and came out 0.56 eV above the valence-band top and 2.95 eV below the conduction-band bottom. (+1/0) isn't settled, and came out 3.04 eV above the valence-band top and 0.48 eV below the conduction-band bottom. No negative state was found to be stable in the gap (but no starting structure put a second electron into the first one's distortion).", "Counting from the valence-band top, the study from r²SCAN's energies, in the same gap, has (+2/+1) at 0.55 eV; (+1/0) at 3.12 eV. That study's energy at a charge of 0 isn't plain r²SCAN's, whose self-interaction tends to spread a carrier. The trapped electron's energy is taken from its orbital, as calculated in the same structure without that carrier. Not all of that study's levels are settled.", "At a charge of +1, it has 4 O at 1.92 Å, where Ce had 8 O at 2.35 Å (of which 4 O are now 2.59 to 2.68 Å away). At a charge of 0, with one unpaired electron and 88% of the atoms' spin on one Ce, it has 6 O at 1.92 to 2.54 Å, where Ce had 8 O at 2.35 Å (of which 2 O are now 2.68 to 2.77 Å away). At a charge of +2, with one unpaired electron and 60% of the atoms' spin on one O, it has 6 O at 1.93 to 2.40 Å, where Ce had 8 O at 2.35 Å (of which 2 O are now 2.66 to 2.77 Å away).", "The defect's own relaxation in HSE06 gained 0.09 eV at +2, 0.08 eV at +1 and 0.10 eV at 0. With self-interaction taken out, the study in r²SCAN traps an electron 0.39 eV from the conduction-band bottom, at a charge of 0. Methods can differ by half an eV or more on such a carrier, even on one structure.", "The following capture's numbers are only for information, and aren't settled, since one of its two states isn't counted as stable. At a charge of +2 the defect can capture an electron from the conduction-band bottom, which frees 2.95 eV. The atoms then move, by 3.6 amu^½ Å in mass-weighted distance, and give 1.07 eV to phonons, so the emission peaks at 1.88 eV. Of that relaxation, 0.18 eV is the correction for the cell's size, mostly for the ions' polarisation beyond it. The motion and its forces are only those within the cell. By the forces that set off that motion, the phonons' mean energy is 45 meV, and so the Huang–Rhys factor is 24. That makes the band 0.51 eV wide at half its height in the cold, and 0.62 eV at 300 K. The two states' parabolas cross 0.83 eV up, which is the classical barrier to capture without light. Any error in HSE06's gap passes into these energies.", "Where Ta has a partly filled d or f shell, its levels are less sure, since its starting structures and spins are r²SCAN's, and a hybrid too can misplace such a shell. Much of the conduction-band bottom lies on Ce, whose 4f levels r²SCAN misplaces, so the defect's levels are less sure than usual. At a charge of −1 the extra electrons spread widely from each of the search's usual starting structures that settled in PBEsol, whose conduction band lies too low. A DX centre isn't ruled out.", "Places off the site weren't searched at a charge of +1, and so small an ion may lie lower at one. Only the nearest neighbours are listed, so longer bonds may be left out.", "HSE06 often makes so wide a gap too narrow, by a few tenths of an eV or, in the widest, by over 2 eV, so levels may lie further from one edge or both than is given, and one just inside the true gap may be missed."]}, "run_times": {"this_property": ["Our DFT code, r²SCAN single point (3 atoms, 6×6×6 k-mesh): 2 s on 4 vCPUs (AMD EPYC).", "Our DFT code, HSE06 single point with band energies (3 atoms, 6×6×6 k-mesh, bands at 4 k-points): 15 s on 16 vCPUs (AMD EPYC).", "Our DFT code, r²SCAN single point with band energies (3 atoms, 432 k-points, bands at 4 k-points): 3 s on 4 vCPUs (AMD EPYC).", "Our DFT code, r²SCAN DFPT Γ-point phonons, permittivity and Born charges with their ground state (3 atoms, 7×7×7 k-mesh, 8×8×8 k-mesh for the field's response in a reduced basis, 12×12×12 k-mesh for the sum of the electric susceptibility): 41 s on 4 vCPUs (AMD EPYC).", "pydefect, finite-size charge corrections, 21 runs: 2 to 3 s each on 4 vCPUs, summing to 47 s.", "Its runs, timed or not, include those on the perfect crystal, and the semilocal search for the defect's structures."]}}